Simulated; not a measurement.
{"formula": "Gd2Ti2O7", "space_group": "C2/m", "property": "relaxed structure and formation energy", "method": {"name": "r²SCAN", "program": "dft", "known_error": "On oxides and halides in our tests, it missed measured formation enthalpies by 0.07 eV per atom and volumes by 1% on average. Its competing phases and elements may have used any of our builds. Put on one zero, their energies agreed within 0.13 meV per atom in nine of ten, but about one magnetic run in fifty ended in another state."}, "notes": ["A learned potential took the relaxation's first steps, and DFT finished it. No distortion of lower symmetry was looked for, except any that an order of spins or orbitals brings, so the crystal may be unstable against one.", "The hull is built from a list of measured and predicted phases of these elements, in the same method. Most of those were relaxed by a learned potential and then loosely by DFT, which in a few left the potential's cell as it was.", "In our tests the cohesive energies of 22 transition metals missed by 0.4 eV per atom on average, and a compound carries its elements' errors in proportion.", "A label such as O1 counts that element's sites, in the structure's order.", "The formation energy is relative to ferromagnetic hcp Gd, ω-Ti (lower in r²SCAN than its usual form) and O₂ molecules.", "In a wide-gap oxide of Ti, V, Nb, Ta, Mo or W, the gap in r²SCAN is typically 0 to 15% below the measured edge of absorption, by our tests.", "r²SCAN can choose the wrong magnetic order, or give one to a crystal that really has none."], "values": {"formation_energy_eV_per_atom": -3.546, "energy_above_hull_meV_per_atom": 44, "cohesive_energy_eV_per_atom": 6.94, "band_gap_eV": 4.34, "gap_is_direct": false, "least_direct_gap_eV": 4.43, "density_g_per_cm3": 5.19, "volume_Å3_per_atom": 15.19, "magnetic_order": "antiferromagnetic", "kind_of_order_is_decided_in_this_method": true, "net_moment_μB_per_formula_unit": 0.0, "dimensions_of_bonding": 3, "is_polar": false, "nearest_neighbours_Å": {"Ti–O": 1.82, "Gd–O": 2.26}, "neighbours": {"Gd": "6 O (2 at 2.26, 2 at 2.32 and 2 at 2.33 Å)", "Ti": "5 O (4 at 1.82 to 1.84 and 1 at 2.60 Å) [TiO₄ tetrahedron, angles 104 to 116°]", "O1": "2 Ti at 1.83 Å (180° apart)", "O2": "2 Ti at 1.84 and 2.60 Å and 2 Gd at 2.32 Å", "O3": "1 Ti at 1.82 Å and 2 Gd at 2.26 and 2.33 Å"}, "shortest_distances_of_other_pairs_Å": {"Ti–Ti": 3.54, "Gd–Ti": 3.54, "Gd–Gd": 3.62}, "lowest_mixture_of_other_formulas": [{"formula": "Gd2Ti4O11", "space_group": "C2/c", "share_of_atoms": 0.515, "formation_energy_eV_per_atom": -3.507, "structure_is_by_analogy": true}, {"formula": "Gd2TiO5", "space_group": "Pnma", "share_of_atoms": 0.485, "formation_energy_eV_per_atom": -3.664, "structure_is_from": "the Materials Project"}], "energy_above_that_mixture_meV_per_atom": 37}, "measured": ["Measured on Gd2Ti2O7 (cubic pyrochlore, Fd-3m): band gap 3.5 eV.", "Measured on Gd2Ti2O7 (Fd-3m): density 6660 kg/m³.", "Measured on Gd2Ti2O7 (Fd-3m): density 6660 kg/m³, or 6.66 g/cm³.", "Measured on Gd2Ti2O7 (Fd-3m): formation enthalpy -3823 kJ/mol (high-temperature oxide melt solution calorimetry)."], "structure": {"cell": {"a": 6.938, "b": 9.421, "c": 5.216, "beta": 101.39}, "sites": [["Gd", "4g", 0, 0.3078, 0], ["Ti", "4i", 0.2406, 0, 0.4067], ["O", "2c", 0, 0, 0.5], ["O", "4i", 0.4159, 0, 0.7219], ["O", "8j", 0.2366, 0.1607, 0.2117]], "relaxed_in": "r²SCAN", "before_relaxation": {"source": "a calculated one from the Alexandria database", "space_group": "C2/m", "cell": {"a": 6.965, "b": 9.53, "c": 5.265, "beta": 101.61}, "sites": [["Gd", "4g", 0, 0.3094, 0], ["Ti", "4i", 0.2398, 0, 0.4042], ["O", "2c", 0, 0, 0.5], ["O", "4i", 0.4158, 0, 0.7214], ["O", "8j", 0.2348, 0.1603, 0.2089]]}}, "notes_on_the_results": {"notes": ["Through its 6 O, Gd shares edges with 3 Gd and 2 Ti, and corners with 4 Ti. Through its 5 O, Ti shares edges with 2 Gd and 1 Ti, and corners with 4 Gd and 1 Ti (Ti–O–Ti 180°).", "The crystal lies 44 meV per atom above another structure of this formula, one from the Materials Project in space group Fd-3m. That structure has a formation energy of −3.590 eV per atom and 12.0 Å³ per atom, and is listed with 22 atoms in its primitive cell. On its own mesh of k-points, that structure's gap is 3.2 eV in r²SCAN (a full calculation may find another magnetic order, and a gap that differs by about 1 eV). The Materials Project or the COD lists a sample in that space group.", "The relaxed crystal is itself among the listed phases, one from Alexandria.", "The band gap is indirect, from the zone-boundary point k = (0, 1, 0) to the zone-boundary point k = (0.5, 0.5, 0). The least direct gap lies at the zone-boundary point k = (0, 1, 0.5). Here k is in the reciprocal axes of the conventional cell."]}, "run_times": {"relaxation_and_ground_state": ["The learned potential PET-OMat, first guess at the structure, which DFT may not use (11 atoms): 11 s on 4 vCPUs (AMD EPYC).", "r²SCAN single point, 10 runs (spin-polarised): from 10 s (11 atoms, 60 k-points, light settings) to 22 s (22 atoms, 32 k-points, light settings) on 4 vCPUs (AMD EPYC), summing to 2.8 min.", "r²SCAN single point, 6 runs (spin-polarised): from 8 s (22 atoms, 32 k-points, light settings) to 14 s (11 atoms, 240 k-points) on 16 vCPUs, summing to 60 s.", "r²SCAN relaxation (11 atoms, 60 k-points, spin-polarised, 6 steps): 14 s on 16 vCPUs (AMD EPYC).", "r²SCAN single point with band energies, 2 runs (11 atoms, 240 k-points, spin-polarised): 18 s (bands at 44 k-points) and 20 s (bands at 118 k-points) on 16 vCPUs (AMD EPYC).", "Together these used 42 vCPU-minutes."]}}